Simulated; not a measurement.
{"formula": "Cd2(SO4)(OH)2", "space_group": "C2/c", "property": "point defect", "of": {"defect": "V on Cd's site"}, "method": {"name": "HSE06 supercell at one k-point, with the atoms held where r²SCAN left them after a search in PBEsol, and corrected for its size", "program": "VASP 6.6.1, with our DFT code for the band gap and the permittivities, and pydefect 0.10.1 for the correction", "known_error": "Twelve levels of V to Ni in five semiconductors, none an oxide or halide, lay 0.2 eV too near the valence band on average and up to 0.75."}, "notes": ["Charges from +3 to −1 were calculated, in a supercell of 88 atoms whose images lie 10.1 Å apart. There, at one mean-value k-point, away from Γ, VASP relaxed 27 defect structures with PBEsol, and then, with r²SCAN, the best at each charge that the defect held. A relaxation stops, often at its first step in the second functional, once it is predicted to gain under 4 meV more in the first or 8 meV in the second, and that gain is counted. One that runs out of steps may have up to 50 meV left. The size correction (after Kumagai and Oba) uses a static permittivity of 7.0 to 8.1 by axis.", "VASP then ran HSE06 on four of the defect's structures and on the perfect cell, with the atoms held. Those are the states that were stable in r²SCAN or might become so, with any other spin that lay lowest in PBEsol but that neither of the two could hold, and the hybrid hasn't tested any other charge. The valence-band top is the perfect cell's highest level, moved by r²SCAN's step from its k-point to the true top, and the gap of 4.6 eV is HSE06's by our DFT code.", "Where V has a partly filled d or f shell, its levels are less sure, since its structures and spins come from semilocal functionals, and a hybrid too can misplace such a shell.", "Only the nearest neighbours are listed, so longer bonds may be left out.", "The remaining notes are on the crystal's structure and ground state.", "The gap in r²SCAN is typically 20 to 30% too narrow, by our tests."], "caution": "Some of these results are doubtful; see the notes after them.", "structure": {"cell": {"a": 11.602, "b": 7.753, "c": 6.485, "beta": 116.74}, "sites": [["Cd", "8f", 0.2487, 0.0974, 0.1866], ["H", "8f", 0.0904, 0.1398, 0.6931], ["S", "4e", 0, 0.3132, 0.25], ["O", "8f", 0.0417, 0.2056, 0.108], ["O", "8f", 0.1093, 0.4248, 0.4058], ["O", "8f", 0.1816, 0.1335, 0.7995]], "relaxed_in": "r²SCAN", "starting_structure": "a calculated one from the Materials Project"}, "values": {"host_band_gap_eV": 4.57, "stable_charges": [2, 1, 0], "transition_levels": [{"charges": "+2/+1", "above_valence_band_eV": 0.8, "below_conduction_band_eV": 3.77}, {"charges": "+1/0", "above_valence_band_eV": 3.33, "below_conduction_band_eV": 1.25}]}, "ground_state": {"method": "r²SCAN", "program": "our DFT code", "energy_above_hull_meV_per_atom": 0, "magnetic_order": "none"}, "notes_on_the_results": {"notes": ["As the Fermi level rises through the gap, the defect's charge goes from +2 to +1, then 0. (+2/+1) lies 0.80 eV above the valence-band top and 3.77 eV below the conduction-band bottom. (+1/0) lies 3.33 eV above the valence-band top and 1.25 eV below the conduction-band bottom. No negative state was found to be stable in the gap.", "Counting from the valence-band top, the study from r²SCAN's energies, in the same gap, has (+2/+1) at 1.24 eV; (+1/0) at 3.43 eV.", "At a charge of +2, with one unpaired electron and 89% of the atoms' spin on one V, it has 6 O at 1.86 to 2.26 Å and 2 H at 2.38 to 2.45 Å, where Cd had 6 O at 2.20 to 2.41 Å and 2 H at 2.62 Å. At a charge of +1, with two unpaired electrons and 96% of the atoms' spin on one V, it has 6 O at 1.99 to 2.20 Å and 2 H at 2.48 Å, where Cd had 6 O at 2.20 to 2.41 Å and 2 H at 2.62 Å. At a charge of 0, with three unpaired electrons and 98% of the atoms' spin on one V, it has 6 O at 2.13 to 2.24 Å and 2 H at 2.57 Å, where Cd had 6 O at 2.20 to 2.41 Å and 2 H at 2.62 Å.", "HSE06 often makes so wide a gap too narrow, by a few tenths of an eV or, in the widest, by over 2 eV, so levels may lie further from one edge or both than is given, and one just inside the true gap may be missed."]}, "run_times": {"this_property": ["Our DFT code, r²SCAN single point (22 atoms, 36 k-points): 15 s on 4 vCPUs (Intel Xeon).", "Our DFT code, HSE06 single point with band energies (22 atoms, 3×3×3 k-mesh, bands at 1 k-point): 52 s on 16 vCPUs (AMD EPYC).", "Our DFT code, r²SCAN single point with band energies (22 atoms, 75 k-points, bands at 4 k-points): 21 s on 4 vCPUs (Intel Xeon).", "Our DFT code, r²SCAN DFPT Γ-point phonons, permittivity and Born charges with their ground state (22 atoms, 36 k-points, further k-points of its own for the field's response): 46 s on 16 vCPUs (AMD EPYC).", "pydefect, finite-size charge corrections, 31 runs: 2 to 3 s each on 4 vCPUs, summing to 69 s.", "Its runs, timed or not, include those on the perfect crystal, and the semilocal search for the defect's structures."]}}